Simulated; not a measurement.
{"formula": "RbUS3", "space_group": "Pm-3m", "property": "effective masses", "method": {"name": "r²SCAN+rVV10 without spin–orbit coupling or phonons, as the bare bands' conductivity masses, averaged over each edge's carriers at 300 K", "program": "The DFT code and BoltzTraP2 26.3.1"}, "notes": ["The distance to the next band is the least at one k-point, among the states within 0.1 eV of the edge.", "Spin–orbit coupling splits a degenerate valence top, and in our tests on nine cubic crystals made the holes' density-of-states mass 1.8 times lighter.", "The moments are held in their order, which a real crystal may have lost at 300 K. Another order, even of nearly the same energy, can halve or double a heavy mass.", "In reality an actinide's 5f bands are much changed by spin–orbit coupling and by correlation, which are left out, so the figures for any edge that is made of them are only a rough guide.", "The remaining notes are on the crystal's structure and ground state.", "A partly filled 5f shell has several states in r²SCAN, and a calculation can end in one that is up to 0.1 eV per atom above the lowest, with another gap and another ranking of the magnetic orders.", "The ground state's moments on uranium are the spins alone, without the orbital moments that spin–orbit coupling brings. The real moments on uranium, and their order, may be quite different, or they may vanish.", "r²SCAN puts the filled 5f levels of uranium too high and the empty ones too low, so the real gap may be much wider than r²SCAN's.", "r²SCAN+rVV10 can choose the wrong magnetic order, or give one to a crystal that really has none."], "caution": "Some of these results are doubtful; see the notes after them.", "structure": {"cell": {"a": 5.185}, "sites": [["Rb", "1a", 0, 0, 0], ["U", "1b", 0.5, 0.5, 0.5], ["S", "3c", 0, 0.5, 0.5]], "relaxed_in": "r²SCAN+rVV10", "starting_structure": "a calculated one from the Alexandria database"}, "values": {"electron_mass_mₑ": 3.5, "electron_density_of_states_mass_mₑ": 6.1, "effective_density_of_conduction_states_at_300_K_per_cm3": 3.8e+20, "distance_to_the_next_conduction_band_of_its_spin_eV": 0.0, "hole_mass_mₑ": 0.6, "hole_density_of_states_mass_mₑ": 3.1, "effective_density_of_valence_states_at_300_K_per_cm3": 1.4e+20, "distance_to_the_next_valence_band_of_its_spin_eV": 0.0}, "ground_state": {"method": "r²SCAN+rVV10", "program": "dft", "energy_above_hull_meV_per_atom": 0, "magnetic_order": "antiferromagnetic"}, "notes_on_the_results": {"notes": ["Three bands of one spin meet at the conduction bottom, to within 5 meV.", "Three bands of one spin meet at the valence top, to within 5 meV.", "The magnetic cell is twice as large as the crystal's primitive cell. That folds the bands, so the next band can be the same one, brought from another wavevector."], "on_the_method": {"known_error": "We have no test on magnets or on bands as narrow as its electrons', whose masses depend strongly on the functional, and whose real carriers often hop as small polarons."}}, "run_times": {"this_property": ["r²SCAN+rVV10 single point with band energies, 6 runs (10 atoms, 5×5×5 k-mesh, spin-polarised): from 10 s (bands at 16 k-points) to 55 s (bands at 249 k-points) on 16 vCPUs (Intel Xeon), summing to 3.5 min.", "r²SCAN+rVV10 single point with band energies (10 atoms, 5×5×5 k-mesh, bands at 1 k-point, spin-polarised): 28 s on 4 vCPUs (Intel Xeon).", "BoltzTraP2, band interpolation and Boltzmann transport (10 atoms, 20 bands, 480 irreducible k-points): 21 s on 4 vCPUs (AMD EPYC).", "Together these used 60 vCPU-minutes."]}}